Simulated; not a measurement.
{"formula": "Sm(HSeO3)(SeO3)·2H2O", "space_group": "P2_12_12_1", "property": "electric field gradients and quadrupole couplings", "method": {"name": "r²SCAN+rVV10", "program": "our DFT code", "known_error": "In our tests on 74 crystals, 83 quadrupole couplings of various elements lay typically 10% from the measured ones, and within 25% four times in five, though small ones can be far off."}, "notes": ["The gradients are for atoms at rest. Vzz is the tensor's principal value of largest size. A coupling is the size of eQVzz/h, for the isotope's tabulated quadrupole moment Q (Stone, IAEA, INDC(NDS)-0833, 2021). A site's number counts its element's sites in the structure's order.", "Our tests had no ²H. Where water or a CH₃, NH₃ or NH₄ group turns, a measured coupling is an average, and can be far smaller.", "Any hyperfine field from the 4f moments of Sm is left out.", "The remaining notes are on the crystal's structure and ground state.", "Sm is calculated as trivalent, with its 4f electrons held in the core, so their moment and levels are left out. Its PAW file is pslibrary's, regenerated with an added f projector that was set by agreement with VASP.", "Sm's empty 4f level may really lie below the conduction band, and narrow the gap.", "The gap in r²SCAN+rVV10 is usually too narrow, unless a real 4f level lies inside it."], "caution": "Some of these results are doubtful; see the notes after them.", "structure": {"cell": {"a": 6.717, "b": 6.994, "c": 16.062}, "sites": [["Sm", "4a", 0.124, 0.1637, 0.2184], ["H", "4a", -0.0469, 0.7154, 0.611], ["H", "4a", -0.0114, 0.9022, 0.9507], ["H", "4a", 0.0506, 0.473, 0.087], ["H", "4a", 0.1106, 0.2857, 0.0357], ["H", "4a", 0.2159, 0.0785, 0.9137], ["Se", "4a", 0.136, 0.368, 0.4237], ["Se", "4a", 0.1562, 0.3262, 0.7254], ["O", "4a", 0.0282, 0.8417, 0.7034], ["O", "4a", 0.0773, 0.9703, 0.1052], ["O", "4a", 0.0567, 0.2824, 0.5226], ["O", "4a", 0.1285, 0.355, 0.0882], ["O", "4a", 0.0972, 0.1398, 0.9358], ["O", "4a", 0.1321, 0.1568, 0.3719], ["O", "4a", 0.1918, 0.4883, 0.254], ["O", "4a", 0.1924, 0.8434, 0.2688]], "relaxed_in": "r²SCAN+rVV10", "starting_structure": "a measured one from the Crystallography Open Database"}, "values": {"sites": {"Sm": {"Vzz_1e21_V_per_m2": null}, "H1": {"Vzz_1e21_V_per_m2": 3.45, "asymmetry": 0.12, "isotope": "2H", "quadrupole_coupling_size_MHz": 0.239, "highest_NQR_line_MHz": 0.186}, "H2": {"Vzz_1e21_V_per_m2": 3.21, "asymmetry": 0.16, "isotope": "2H", "quadrupole_coupling_size_MHz": 0.222, "highest_NQR_line_MHz": 0.175}, "H3": {"Vzz_1e21_V_per_m2": 3.62, "asymmetry": 0.12, "isotope": "2H", "quadrupole_coupling_size_MHz": 0.25, "highest_NQR_line_MHz": 0.195}, "H4": {"Vzz_1e21_V_per_m2": 3.48, "asymmetry": 0.12, "isotope": "2H", "quadrupole_coupling_size_MHz": 0.241, "highest_NQR_line_MHz": 0.188}, "H5": {"Vzz_1e21_V_per_m2": 3.89, "asymmetry": 0.1, "isotope": "2H", "quadrupole_coupling_size_MHz": 0.269, "highest_NQR_line_MHz": 0.208}, "Se1": {"Vzz_1e21_V_per_m2": -36.3, "asymmetry": 0.24}, "Se2": {"Vzz_1e21_V_per_m2": -35.4, "asymmetry": 0.1}, "O1": {"Vzz_1e21_V_per_m2": 13.1, "asymmetry": 0.12, "Vzz_axis": "towards a neighbouring Se", "isotope": "17O", "quadrupole_coupling_size_MHz": 8.11, "highest_NQR_line_MHz": 2.43}, "O2": {"Vzz_1e21_V_per_m2": 13.9, "asymmetry": 0.12, "Vzz_axis": "towards a neighbouring Se", "isotope": "17O", "quadrupole_coupling_size_MHz": 8.62, "highest_NQR_line_MHz": 2.58}, "O3": {"Vzz_1e21_V_per_m2": -14.9, "asymmetry": 0.71, "Vzz_axis": "at 88° to the line to its nearest atom, an H", "isotope": "17O", "quadrupole_coupling_size_MHz": 9.21, "highest_NQR_line_MHz": 2.56}, "O4": {"Vzz_1e21_V_per_m2": -13.7, "asymmetry": 0.79, "Vzz_axis": "at 87° to the line to its nearest atom, an H", "isotope": "17O", "quadrupole_coupling_size_MHz": 8.49, "highest_NQR_line_MHz": 2.32}, "O5": {"Vzz_1e21_V_per_m2": -12.5, "asymmetry": 0.95, "Vzz_axis": "at 90° to the line to its nearest atom, an H", "isotope": "17O", "quadrupole_coupling_size_MHz": 7.72, "highest_NQR_line_MHz": 2.06}, "O6": {"Vzz_1e21_V_per_m2": 13.7, "asymmetry": 0.2, "Vzz_axis": "towards a neighbouring Se", "isotope": "17O", "quadrupole_coupling_size_MHz": 8.45, "highest_NQR_line_MHz": 2.51}, "O7": {"Vzz_1e21_V_per_m2": 13.5, "asymmetry": 0.15, "Vzz_axis": "towards a neighbouring Se", "isotope": "17O", "quadrupole_coupling_size_MHz": 8.36, "highest_NQR_line_MHz": 2.5}, "O8": {"Vzz_1e21_V_per_m2": 13.7, "asymmetry": 0.14, "Vzz_axis": "towards a neighbouring Se", "isotope": "17O", "quadrupole_coupling_size_MHz": 8.51, "highest_NQR_line_MHz": 2.54}}}, "ground_state": {"method": "r²SCAN+rVV10", "program": "our DFT code", "energy_above_hull_meV_per_atom": 6, "magnetic_order_without_4f_moments": "none"}, "notes_on_the_results": {"notes": ["In 10²¹ V/m², Vzz comes out as −9.3 (asymmetry 0.28) at Sm. That isn't given as a value, since the 4f electrons are frozen as a round shell, which leaves out their own gradient.", "By Löwdin's projections, O2's p orbital along the axis of Vzz holds 1.40 electrons, and the two across it 1.78 each on average; O3's p orbital along the axis of Vzz holds 1.91 electrons, and the two across it 1.52 each on average; O8's p orbital along the axis of Vzz holds 1.40 electrons, and the two across it 1.78 each on average. These counts move charge from anions to cations, so they compare only between sites with like neighbours, and to about 0.03 electron. In our tests such counts followed large changes of a gradient, but not always those of about 10%.", "Where the asymmetry is near 1, Vzz's sign and axis say little.", "The remaining notes are on the crystal's structure and ground state.", "The crystal's relaxation moved far from the starting structure.", "Started from a learned potential's guess instead, DFT relaxes the crystal into another form, with space group P2_12_12_1 and 11.63 Å³ per atom, which is 16 meV per atom lower, and which the energy above the hull doesn't count."]}, "run_times": {"this_property": ["Our DFT code, r²SCAN+rVV10 single point with electric field gradients (64 atoms, 60 k-points): 94 s on 16 vCPUs (Intel Xeon).", "Our DFT code, r²SCAN+rVV10 single point (64 atoms, 60 k-points): 3.2 min on 16 vCPUs (Intel Xeon).", "Together these used 76 vCPU-minutes."]}}